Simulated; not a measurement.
{"formula": "SrCoSn2", "space_group": "Cmcm", "property": "Mössbauer parameters", "of": {"nucleus": "119Sn"}, "method": {"name": "r²SCAN", "program": "dft", "known_error": "In our tests its isomer shifts missed 27 measured ones by 0.12 mm/s on average, and its splittings were typically a quarter off, and too large for tin(II)."}, "notes": ["The parameters are for atoms at rest. Velocities are for the γ ray of 23.87 keV. The splitting has the sign of eQVzz, for the excited level's tabulated quadrupole moment Q of −132 mb (Stone, IAEA, INDC(NDS)-0833, 2021).", "The hyperfine field rests on the calculated magnetic order, leaves out its orbital and dipolar parts, and isn't given as a value. At Sb in Pd₂MnSb it was 15% too large (Phys. Rev. C 13, OSTI 7362589).", "The isomer shift is against CaSnO₃ or SnO₂, from the density at the nucleus by a straight line that is fitted to the measured shifts of 27 sites. How well it ranks similar crystals hasn't been tested.", "Spin–orbit coupling is left out, which can move the gradients at and beside Sn. In our tests it moved some heavy elements' by next to nothing, and Bi's in Bi₂Se₃ by over half.", "The gradients are those of the magnetic state, whose order, uneven filling of the orbitals or slight distortion can give a site a gradient or an asymmetry that the structure's symmetry forbids.", "The remaining notes are on the crystal's structure and ground state.", "r²SCAN puts the magnetic metals Cr, Fe and Co too low in energy beside many of their compounds, so one that has been made can seem unstable, most of all where that element is among its competing phases.", "A non-collinear magnetic order, of which none was calculated, may be lower.", "r²SCAN can give a metal moments that are too large, or that the real one lacks, and can choose the wrong order."], "caution": "The crystal's structure or ground state is in some doubt; see the notes after the results.", "structure": {"cell": {"a": 4.231, "b": 11.944, "c": 7.516}, "sites": [["Sr", "4c", 0, 0.057, 0.25], ["Co", "4c", 0, 0.7837, 0.25], ["Sn", "8f", 0, 0.3384, 0.0534]], "relaxed_in": "r²SCAN", "starting_structure": "a guess, made by putting other elements into a known structure and scaling its cell"}, "values": {"sites": {"Sn": {"isomer_shift_mm_per_s": 1.94, "quadrupole_splitting_mm_per_s": -1.05, "Vzz_1e21_V_per_m2": 12.5, "asymmetry": 0.27, "Vzz_axis": "at 80° to its shortest bond (to Co)", "contact_hyperfine_field_T": null}}}, "ground_state": {"method": "r²SCAN", "program": "dft", "energy_above_hull_meV_per_atom": 155, "magnetic_order": "antiferromagnetic"}, "notes_on_the_results": {"notes": ["At Sn the calculation gives a contact hyperfine field of size 4.1 T.", "By Löwdin's projections, Sn's valence shell holds 1.37 s and 2.83 p electrons, of which the p orbital along the axis of Vzz holds 0.87 electrons, and the two across it 0.98 each on average. These counts move charge from anions to cations, so they compare only between sites with like neighbours, and to about 0.03 electron. In our tests an imbalance of under 0.2 electron followed the gradient poorly. In a few test crystals an s electron was worth about +3.6 mm/s of shift, and a p electron −0.4.", "The remaining notes are on the crystal's structure and ground state.", "Another structure of this formula, one built by analogy with a form of SrNiSn₂, in space group Cmcm too but with its atoms arranged differently, lies 35 meV per atom below the crystal."]}, "run_times": {"this_property": ["r²SCAN single point with electric field gradients, 2 runs (16 atoms, spin-polarised): 50 s (240 k-points) and 62 s (504 k-points) on 16 vCPUs (AMD EPYC).", "r²SCAN single point (16 atoms, 240 k-points, spin-polarised): 53 s on 16 vCPUs (AMD EPYC).", "Together these used 44 vCPU-minutes."]}}